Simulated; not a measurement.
{"formula": "HoInTe2", "space_group": "R-3m", "property": "band gap", "method": {"name": "HSE06, without phonons or spin–orbit coupling", "program": "our DFT code", "known_error": "In our tests on six semiconductors with 4f electrons in the core, HSE06's gap was narrower than the measured one, mostly an edge of absorption, by 0.35 eV on average and by up to 0.6."}, "notes": ["Spin–orbit coupling, which is left out, may narrow or close this gap.", "In our tests on 257 tellurides, it took 0.2 eV off the gap in the median, and up to 0.6.", "Real 4f levels can lie within the gap, and absorb light below it.", "Coordinates of k are in the reciprocal axes of the conventional cell.", "The remaining notes are on the crystal's structure and ground state.", "Ho is calculated as trivalent, with its 4f electrons held in the core, so their moment and levels are left out. Its PAW file is pslibrary's, regenerated with an added f projector that was set by agreement with VASP.", "The ground state's values with spin–orbit coupling are our DFT code's without it, plus the changes that VASP finds in r²SCAN, since our DFT code can't add it with our PAW files that hold 4f electrons in the core."], "caution": "The crystal's structure or ground state is in some doubt; see the notes after the results.", "structure": {"cell": {"a": 4.347, "c": 24.078}, "sites": [["Ho", "3a", 0, 0, 0], ["In", "3b", 0, 0, 0.5], ["Te", "6c", 0, 0, 0.2601]], "relaxed_in": "r²SCAN+rVV10", "starting_structure": "a calculated one, made by putting other elements into a structure from the Materials Project or the Crystallography Open Database and relaxing it with the learned potential PET-OMat"}, "values": {"band_gap_eV": 0.19, "gap_type": "indirect", "valence_top_at": "zone-boundary point k = (0, 0, 1.5)", "conduction_bottom_at": "zone-boundary point k = (0, 0.5, 1)", "least_direct_gap_eV": 1.31, "least_direct_gap_at": "zone-boundary point k = (0, 0, 1.5)", "band_gap_with_spin_orbit_eV": null}, "ground_state": {"method": "r²SCAN+rVV10", "program": "our DFT code", "energy_above_hull_meV_per_atom": 21, "band_gap_eV": 0.0, "band_gap_with_spin_orbit_eV": 0.0, "magnetic_order_without_4f_moments": "none"}, "notes_on_the_results": {"notes": ["The gap with spin–orbit coupling isn't calculated, since our PAW files with 4f electrons in the core are only scalar-relativistic. The change that VASP finds in the ground state's gap can't stand in for it, since that gap is closed or may be inverted.", "The remaining notes are on the crystal's structure and ground state.", "The ground state's bands, in r²SCAN+rVV10, touch or overlap only slightly, and that functional can close a real gap."]}, "run_times": {"this_property": ["Our DFT code, HSE06 single point with band energies (4 atoms, 108 k-points, bands at 3 k-points): 51 s on 16 vCPUs (AMD EPYC)."]}}